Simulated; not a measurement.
{"formula": "Nb3Sn", "space_group": "Pm-3n", "property": "the elastic constants, and the bulk, shear and Young's moduli, in a hybrid", "method": {"name": "small strains in a hybrid, starting from the crystal as relaxed in PBE0", "program": "dft", "run_in": "PBE0", "as_run": ["The DFT code strained the relaxed crystal in PBE0. Its stresses are corrected for a coarse k-mesh by runs of r²SCAN. r²SCAN has next to no gap there, so that correction is rough. With unscreened exchange a metal's shear constants may be further off."], "in_general": "The crystal is strained slightly along each independent direction, in the hybrid that relaxed it and its own magnetic order. Each cell's atoms are relaxed on a coarse k-mesh, and r²SCAN's change of stress on a fine one corrects for that, except in a magnetic or correlated insulator, or where a strain nearly closes r²SCAN's gap. The moduli are Hill's means at 0 K. The DFT code relaxes the crystal and each strained cell's atoms, and gives the stresses. Our own scripts combine them and fit the constants."}, "caution": "Some of these results are doubtful; see the notes after them.", "structure": {"cell": {"a": 5.28}, "sites": [["Nb", "6c", 0.25, 0, 0.5], ["Sn", "2a", 0, 0, 0]], "relaxed_in": "PBE0", "starting_structure": "a measured one from the Crystallography Open Database"}, "values": {"bulk_modulus_in_GPa": 179, "shear_modulus_in_GPa": 8, "Young's_modulus_in_GPa": 23}, "notes_on_the_results": {"notes": ["The DFT code strained the relaxed crystal in PBE0. Its stresses are corrected for a coarse k-mesh by runs of r²SCAN. r²SCAN has next to no gap there, so that correction is rough. With unscreened exchange a metal's shear constants may be further off.", "Elastic constants in GPa (atoms relaxed under strains of about 2%): C₁₁ = 189, C₁₂ = 175, C₄₄ = 8.2.", "A polycrystal, by Hill's mean: bulk modulus 179 GPa, shear modulus 7.7 GPa, Young's modulus 22.7 GPa, Poisson's ratio 0.48.", "A strain moves atoms by up to 0.06 Å, so a constant may depend on the strain's size.", "With 128 k-points on the coarse mesh in place of 125, the bulk and shear moduli are 182 and 7.9 GPa, and single strains' stiffnesses move by up to 37%.", "Held at the hybrid's lattice and not its own, and with its atoms relaxed, r²SCAN gives a bulk modulus of 183 GPa and a shear modulus of 34.2 GPa."], "on_the_method": {"caveats": ["With 128 k-points on the coarse mesh in place of 125, the bulk and shear moduli are 182 and 7.9 GPa, and single strains' stiffnesses move by up to 37%."]}}, "run_times": {"this_calculation": ["r²SCAN relaxation in a fixed cell for the elastic constants, 3 runs (8 atoms, 13×13×13 k-mesh): from 12 s (1 step) to 97 s (6 steps) on 16 vCPUs, summing to 3.0 min.", "PBE0 relaxation in a fixed cell for the elastic constants, 2 runs (8 atoms, 5×5×5 k-mesh, 5 steps): 5.0 to 6.2 min each on 16 vCPUs.", "r²SCAN single point for the elastic constants, 4 runs (8 atoms): from 4 s (5×5×5 k-mesh) to 8 s (128 k-points) on 4 vCPUs, summing to 23 s.", "r²SCAN single point for the elastic constants, 2 runs (8 atoms, 13×13×13 k-mesh): 14 to 21 s each on 16 vCPUs.", "PBE0 single point for the elastic constants, 2 runs (8 atoms, 128 k-points): 82 to 85 s each on 16 vCPUs.", "Together these used 4.7 vCPU-hours."]}}